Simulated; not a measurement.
{"formula": "Mg4Ta2O9", "space_group": "P-3c1", "property": "the gap in a hybrid made for molecules, with unscreened exchange at long range", "method": {"name": "a long-range corrected hybrid, starting from the crystal as relaxed in r²SCAN", "program": "dft", "settings": {"hybrid": "LC-wPBE"}, "run_in": "LC-ωPBE", "as_run": ["The DFT code calculated the crystal as relaxed in r²SCAN, with no atom moved, in LC-ωPBE, which has no exact exchange at short range and 100% at long range, on PBE."], "in_general": "CAM-B3LYP (Yanai et al., 2004) and LC-ωPBE (Vydrov and Scuseria, 2006) lack a crystal's screening. Spin–orbit coupling and zero-point motion are left out. Allowing for those, in our tests CAM-B3LYP's gaps were 1 to 3 eV too wide in semiconductors and main-group oxides, and LC-ωPBE's 4 to 5, reaching 5 and 7 with partly filled d shells. CAM-B3LYP was within about 1 eV in alkali halides and alkaline-earth fluorides. The DFT code gives the levels and the moments. Our own scripts find the band edges, taking levels between the k-mesh's points from a like hybrid of shorter range."}, "notes": ["The DFT code calculated the crystal as relaxed in r²SCAN, with no atom moved, in LC-ωPBE, which has no exact exchange at short range and 100% at long range, on PBE."], "structure": {"cell": {"a": 5.155, "c": 14.029}, "sites": [["Mg", "4d", "1/3", "2/3", 0.0162], ["Mg", "4d", "1/3", "2/3", 0.3094], ["Ta", "4c", 0, 0, 0.1427], ["O", "6f", 0.2885, 0, 0.25], ["O", "12g", 0.0287, 0.3467, 0.9153]], "relaxed_in": "r²SCAN", "starting_structure": "a measured one from the Crystallography Open Database"}, "values": {"band_gap_by_LC-ωPBE_in_eV": 11.6}, "notes_on_the_results": {"notes": ["Band gap (LC-ωPBE): 11.60 eV, direct, at Γ. r²SCAN's own gap is 4.85 eV, and direct."]}, "run_times": {"this_calculation": ["LC-ωPBE single point (30 atoms, 36 k-points): 45 s on 16 vCPUs (AMD EPYC).", "The DFT code, double-range-separated hybrid single point with band energies (30 atoms, 36 k-points, bands at 3 k-points): 3.5 min on 16 vCPUs (Intel Xeon).", "Together these used 68 vCPU-minutes."]}}